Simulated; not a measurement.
{"material": "TiAl₂ on AlN(0001)", "family": "contacts to nitride semiconductors", "design": {"semiconductor": "AlN", "face": "(0001)", "contact": "TiAl2"}, "name": "TiAl₂ on AlN(0001)", "semiconductor": "AlN", "semiconductor_face": "(0001)", "contact": "TiAl2", "contact_structure": "relaxed from COD 1528043", "contact_space_group": "Cmmm", "spin": "none, so any magnetic order is left out", "terminating_element": null, "segregated_element": null, "method": "Periodic cells of alternating semiconductor and contact, each with two interfaces and its own orientation of the contact, which takes the strain. The learned potential PET-MAD chose each cell's endings and arrangement. Our DFT code then relaxed all but the semiconductor's middle in r²SCAN (PAW, 480 eV). A barrier joins r²SCAN's Fermi level to the bulk's HSE06 band edges through the electrostatic potential in that middle, with spin–orbit coupling in the valence edge. It is the named face's, and the interface energy is the mean of that face's and the opposite one's. The interface energy is against the bulk semiconductor and the strained contact, whose strain energy is the learned potential's, at the chemical potentials given, which are in the middle of any range that is left free, and against the pure element for any added atoms. That with no reservoir has each cell at the potentials that favour it least, of those that the two crystals allow. A relaxation has settled once its forces are under 0.12 eV/Å and the next step promises under 0.03 eV, or once they are under 0.35 eV/Å and two steps have gained under 0.03 eV.", "check_against_measurements": {"summary": "This method failed its comparison with measurements on such contacts. Against published electron barriers of 13 contacts on GaN and AlN, it was 1.16 eV off (root mean square), though studies of n-type and p-type layers differ by more than that among themselves. Within one study, the difference between two contacts was 1.00 eV off, which is worse than the 0.42 eV of predicting none. AlGaN₂, BN, most compounds and interface energies are unchecked. That comparison came before the search was made to favour stoichiometric faces, and a rerun of most of its cases was still worse than predicting none. The calculated gaps of GaN and AlN are 3.15 and 5.61 eV, against a measured 3.43 (Liu et al., MRS Proceedings) and 6.02 (Physical Review B 82, 075208, 2010). So these values are this method's, and aren't known to be a real contact's.", "properties": {}}, "notes": ["on this polar face the barrier is rough, as the potential's slope in the semiconductor's middle is followed in a straight line to the face", "every interface is clean and at 0 K; the search lets the outer 3 to 4 Å of each crystal mix, which for a reactive metal can take up most or all of the contact, as that may be only 11 Å thick", "the search is short and can miss the lowest arrangement, and the barriers have no image lowering or band bending", "the k-mesh is shifted to leave out the zone's centre, so states at a band's very edge aren't sampled; a negative barrier means that the Fermi level lies in the band, and its size is rough", "VASP supplied the band edges' small steps from the k-mesh to the true extrema, and the spin–orbit shift", "in choosing the cells, any more or less N than a stoichiometric face has was priced at whichever end of the semiconductor's range of chemical potentials favours it least", "the search could add or remove outer atoms, so the element that meets the contact needn't be the one that usually ends this face"], "electron_barrier_eV": 2.74, "hole_barrier_eV": 2.87, "hse06_band_gap_eV": 5.61, "interface_energy_J_per_m2": 1.77, "interface_energy_with_no_reservoir_J_per_m2": 2.02, "values_are": "means over the cells", "cells_without_a_result": 0, "barrier_standard_error_eV": 0.19, "barrier_standard_error_is": "from the 0.27 eV by which such a contact's cells usually scatter", "chemical_potentials_against_the_elements_eV": {"Al": -0.36, "N": -2.91, "Ti": -0.71}, "cells": [{"contact_face": "(010)", "contact_strains_percent": [0.3, -4.0], "area_angstrom2": 75.2, "formula": "Al135N81Ti25", "electron_barrier_eV": 2.6, "hole_barrier_eV": 3.01, "interface_energy_J_per_m2": 1.78, "rough_electron_barrier_at_the_opposite_face_eV": 1.77, "k_mesh": [6, 2, 1], "largest_force_eV_per_angstrom": 0.031, "relaxation_settled": true, "thickest_mixed_layer_angstrom": 0.0, "contact_atoms": 79, "contact_atoms_over_3.6_angstrom_from_the_semiconductors": 60, "structure_from_the_learned_potential": {"lattice_angstrom": [[0.0, 5.38, 0.0], [-13.977, -2.69, 0.0], [-5.801, -1.099, 39.111]], "species": ["Al", "Al", "Al", "Al", "Al", "Ti", "Ti", "Ti", "Ti", "Ti", "Al", "Al", "Al", "Al", "Al", "Al", "Al", "Al", "Al", "N", "N", "N", "N", "N", "N", "N", "N", "N", "Al", "Al", "Al", "Al", "Al", "Al", "Al", "Al", "Al", "N", "N", "N", "N", "N", "N", "N", "N", "N", "Al", "Al", "Al", "Al", "Al", "Al", "Al", "Al", "Al", "N", "N", "N", "N", "N", "N", "N", "N", "N", "Al", "Al", "Al", "Al", "Al", "Al", "Al", "Al", "Al", "N", "N", "N", "N", "N", "N", "N", "N", "N", "Al", "Al", "Al", "Al", "Al", "Al", "Al", "Al", "Al", "N", "N", "N", "N", "N", "N", "N", "N", "N", "Al", "Al", "Al", "Al", "Al", "Al", "Al", "Al", "Al", "N", "N", "N", "N", "N", "N", "N", "N", "N", "Al", "Al", "Al", "Al", "Al", "Al", "Al", "Al", "Al", "N", "N", "N", "N", "N", "N", "N", "N", "N", "Al", "Al", "Al", "Al", "Al", "Al", "Al", "Al", "Al", "N", "N", "N", "N", "N", "N", "N", "N", "N", "Al", "Al", "Al", "Al", "Al", "Al", "Al", "Al", "Al", "N", "N", "N", "N", "N", "N", "N", "N", "N", "Al", "Al", "Al", "Al", "Al", "Al", "Al", "Al", "Al", "Al", "Al", "Al", "Al", "Ti", "Al", "Ti", "Ti", "Ti", "Ti", "Al", "Al", "Al", "Al", "Al", "Al", "Al", "Al", "Al", "Al", "Ti", "Ti", "Ti", "Ti", "Ti", "Al", "Al", "Al", "Al", "Al", "Al", "Al", "Al", "Al", "Al", "Ti", "Ti", "Ti", "Ti", "Ti", "Al", "Al", "Al", "Al", "Al", "Al", "Al", "Al", "Al", "Al", "Ti", "Ti", "Ti", "Ti", "Ti", "Al", "Al", "Al", "Al", "Al"], "cartesian_positions_angstrom": [[-6.389, 1.3, -14.361], [-9.135, -1.266, -14.36], [-11.932, 1.368, -14.334], [-3.592, 4.063, -14.329], [-0.772, 1.367, -14.295], [-9.147, 1.44, -14.256], [-6.383, 3.972, -14.247], [-3.599, 1.38, -14.169], [-11.921, -1.331, -14.166], [-0.774, 4.056, -14.132], [-7.771, 2.682, -12.261], [-4.823, 2.732, -12.222], [-10.715, 2.69, -12.222], [-1.882, 2.679, -12.179], [-13.654, -2.625, -12.172], [-2.682, 0.004, -12.161], [-12.86, 0.061, -12.163], [-9.718, 0.058, -12.164], [-5.822, -0.018, -12.157], [-7.764, 2.686, -10.334], [-9.358, -0.015, -10.304], [-6.172, 0.017, -10.294], [-10.863, 2.68, -10.292], [-4.667, 2.698, -10.29], [-3.051, -0.02, -10.272], [-1.586, 2.671, -10.263], [-12.48, 0.016, -10.27], [-13.942, -2.676, -10.256], [-7.764, -0.892, -9.722], [-9.312, 1.792, -9.678], [-6.215, 1.805, -9.669], [-10.913, -0.907, -9.666], [-3.126, 1.778, -9.651], [-1.513, 4.464, -9.644], [-4.622, 4.477, -9.652], [-12.409, 1.793, -9.638], [-0.034, 1.788, -9.63], [-7.764, -0.892, -7.832], [-9.312, 1.792, -7.803], [-6.216, 1.797, -7.796], [-10.882, -0.899, -7.793], [-3.115, 1.788, -7.778], [-4.651, -0.898, -7.784], [-1.542, 4.476, -7.772], [-12.416, 1.792, -7.769], [-0.008, 1.791, -7.763], [-9.318, -0.002, -7.185], [-6.214, 0.0, -7.18], [-7.766, 2.698, -7.179], [-10.864, 2.689, -7.164], [-4.665, 2.688, -7.161], [-3.1, -0.004, -7.157], [-12.428, -0.001, -7.154], [-1.561, 2.685, -7.15], [-13.971, 2.687, -7.148], [-12.422, -0.002, -5.274], [-9.316, -0.001, -5.296], [-10.866, 2.689, -5.282], [-6.216, -0.001, -5.293], [-7.766, 2.693, -5.293], [-3.106, -0.002, -5.276], [-4.662, 2.689, -5.28], [0.002, -0.002, -5.27], [-1.557, 2.688, -5.271], [-0.0, 1.793, -4.667], [-10.867, -0.897, -4.672], [-12.42, 1.793, -4.668], [-7.766, -0.896, -4.674], [-9.315, 1.792, -4.675], [-4.662, 4.483, -4.672], [-6.215, 1.792, -4.674], [-1.553, 4.482, -4.666], [-3.109, 1.792, -4.668], [0.0, 1.793, -2.781], [-10.871, -0.897, -2.781], [-12.424, 1.793, -2.781], [-7.765, -0.897, -2.781], [-9.318, 1.793, -2.781], [-4.659, 4.483, -2.781], [-6.212, 1.793, -2.781], [-1.553, 4.483, -2.781], [-3.106, 1.793, -2.781], [-12.424, 0.0, -2.193], [-9.318, 0.0, -2.193], [-10.871, 2.69, -2.193], [-6.212, 0.0, -2.193], [-7.765, 2.69, -2.193], [-3.106, 0.0, -2.193], [-4.659, 2.69, -2.193], [0.0, 0.0, -2.193], [-1.553, 2.69, -2.193], [-12.424, 0.0, -0.294], [-9.318, 0.0, -0.294], [-10.871, 2.69, -0.294], [-6.212, 0.0, -0.294], [-7.765, 2.69, -0.294], [-3.106, 0.0, -0.294], [-4.659, 2.69, -0.294], [0.0, 0.0, -0.294], [-1.553, 2.69, -0.294], [0.0, 1.793, 0.294], [-10.871, -0.897, 0.294], [-12.424, 1.793, 0.294], [-7.765, -0.897, 0.294], [-9.318, 1.793, 0.294], [-4.659, 4.483, 0.294], [-6.212, 1.793, 0.294], [-1.553, 4.483, 0.294], [-3.106, 1.793, 0.294], [0.0, 1.793, 2.193], [-10.871, -0.897, 2.193], [-12.424, 1.793, 2.193], [-7.765, -0.897, 2.193], [-9.318, 1.793, 2.193], [-4.659, 4.483, 2.193], [-6.212, 1.793, 2.193], [-1.553, 4.483, 2.193], [-3.106, 1.793, 2.193], [-12.424, 0.0, 2.781], [-9.318, 0.0, 2.781], [-10.871, 2.69, 2.781], [-6.212, 0.0, 2.781], [-7.765, 2.69, 2.781], [-3.106, 0.0, 2.781], [-4.659, 2.69, 2.781], [0.0, 0.0, 2.781], [-1.553, 2.69, 2.781], [-12.422, -0.003, 4.689], [-9.317, 0.004, 4.686], [-10.866, 2.69, 4.692], [-6.214, -0.003, 4.69], [-7.769, 2.69, 4.691], [-3.104, 0.003, 4.689], [-4.651, 2.687, 4.694], [-0.008, -0.002, 4.694], [-1.555, 2.693, 4.688], [-0.004, 1.797, 5.257], [-10.864, -0.894, 5.26], [-12.424, 1.794, 5.253], [-7.772, -0.895, 5.261], [-9.316, 1.79, 5.272], [-4.655, 4.486, 5.256], [-6.212, 1.795, 5.252], [-1.562, 4.48, 5.273], [-3.096, 1.791, 5.271], [-12.425, 1.799, 7.159], [-6.21, 1.799, 7.159], [-4.655, -0.889, 7.165], [-0.004, 1.801, 7.168], [-10.857, -0.891, 7.174], [-7.78, -0.894, 7.178], [-3.084, 1.787, 7.201], [-1.573, 4.475, 7.203], [-9.314, 1.785, 7.206], [-0.006, 0.005, 7.714], [-4.651, 2.693, 7.711], [-6.218, 0.001, 7.711], [-12.419, 0.002, 7.715], [-10.877, 2.698, 7.73], [-7.753, 2.696, 7.739], [-3.122, -0.0, 7.771], [-1.536, 2.688, 7.776], [-9.32, -0.005, 7.775], [-4.639, 2.685, 9.604], [-0.023, -0.004, 9.606], [-6.229, -0.007, 9.606], [-12.414, -0.003, 9.613], [-10.884, 2.696, 9.644], [-7.742, 2.693, 9.666], [-3.151, -0.003, 9.752], [-1.515, 2.684, 9.767], [-9.324, -0.007, 9.781], [-12.456, 1.79, 10.215], [-6.166, 1.776, 10.224], [-9.319, 1.822, 10.236], [-1.559, 4.503, 10.278], [-4.741, 4.438, 10.274], [-3.111, 1.811, 10.288], [-13.9, -0.943, 10.292], [-7.736, -0.909, 10.31], [-10.914, -0.916, 10.316], [-12.196, 0.37, 12.555], [-6.533, 0.346, 12.568], [-3.852, 2.925, 12.661], [-0.921, 0.227, 12.677], [-9.361, 0.203, 12.679], [-9.386, 2.894, 12.721], [-1.081, 2.907, 12.692], [-3.682, 0.222, 12.697], [-6.646, 3.017, 12.792], [-12.126, -2.338, 12.813], [-13.565, 1.622, 14.643], [-5.178, 1.625, 14.647], [-7.971, 1.595, 14.658], [-5.181, 4.333, 14.648], [-10.771, 1.604, 14.669], [-2.38, 1.579, 14.653], [-2.389, 4.268, 14.662], [-10.763, -1.06, 14.678], [-13.565, -1.045, 14.67], [-7.979, -1.071, 14.686], [-9.368, 0.263, 16.59], [-6.568, 2.961, 16.58], [-0.982, 2.952, 16.575], [-12.17, 2.961, 16.58], [-3.789, 0.264, 16.575], [-9.367, 2.954, 16.765], [-6.576, 0.27, 16.776], [-0.988, 0.265, 16.758], [-12.167, 0.27, 16.776], [-3.783, 2.954, 16.761], [-7.969, -1.079, 18.674], [-5.181, 1.614, 18.671], [-13.567, -1.078, 18.66], [-10.764, 1.61, 18.668], [-2.388, 4.306, 18.661], [-10.764, -1.082, 18.856], [-7.968, 1.613, 18.867], [-2.392, 1.616, 18.851], [-13.563, 1.613, 18.851], [-5.181, 4.302, 18.861], [-9.365, 2.952, 20.774], [-6.574, 0.27, 20.785], [-0.99, 0.274, 20.752], [-12.16, 0.262, 20.754], [-3.784, 2.966, 20.772], [-12.164, 2.95, 20.757], [-9.364, 0.262, 20.776], [-3.785, 0.273, 20.774], [-0.987, 2.962, 20.754], [-6.574, 2.958, 20.788], [-10.771, -1.105, 22.676], [-7.966, 1.618, 22.714], [-2.376, 1.636, 22.675], [-13.563, 1.608, 22.668], [-5.181, 4.296, 22.712], [-10.761, 1.584, 22.86], [-7.976, -1.072, 22.9], [-2.388, 4.329, 22.856], [-13.562, -1.081, 22.837], [-5.172, 1.607, 22.901]]}, "structure_relaxed_in_r2scan": {"lattice_angstrom": [[0.0, 5.38, 0.0], [-13.977, -2.69, 0.0], [-5.791, -1.117, 39.118]], "species": ["Al", "Al", "Al", "Al", "Al", "Ti", "Ti", "Ti", "Ti", "Ti", "Al", "Al", "Al", "Al", "Al", "Al", "Al", "Al", "Al", "N", "N", "N", "N", "N", "N", "N", "N", "N", "Al", "Al", "Al", "Al", "Al", "Al", "Al", "Al", "Al", "N", "N", "N", "N", "N", "N", "N", "N", "N", "Al", "Al", "Al", "Al", "Al", "Al", "Al", "Al", "Al", "N", "N", "N", "N", "N", "N", "N", "N", "N", "Al", "Al", "Al", "Al", "Al", "Al", "Al", "Al", "Al", "N", "N", "N", "N", "N", "N", "N", "N", "N", "Al", "Al", "Al", "Al", "Al", "Al", "Al", "Al", "Al", "N", "N", "N", "N", "N", "N", "N", "N", "N", "Al", "Al", "Al", "Al", "Al", "Al", "Al", "Al", "Al", "N", "N", "N", "N", "N", "N", "N", "N", "N", "Al", "Al", "Al", "Al", "Al", "Al", "Al", "Al", "Al", "N", "N", "N", "N", "N", "N", "N", "N", "N", "Al", "Al", "Al", "Al", "Al", "Al", "Al", "Al", "Al", "N", "N", "N", "N", "N", "N", "N", "N", "N", "Al", "Al", "Al", "Al", "Al", "Al", "Al", "Al", "Al", "N", "N", "N", "N", "N", "N", "N", "N", "N", "Al", "Al", "Al", "Al", "Al", "Al", "Al", "Al", "Al", "Al", "Al", "Al", "Al", "Ti", "Al", "Ti", "Ti", "Ti", "Ti", "Al", "Al", "Al", "Al", "Al", "Al", "Al", "Al", "Al", "Al", "Ti", "Ti", "Ti", "Ti", "Ti", "Al", "Al", "Al", "Al", "Al", "Al", "Al", "Al", "Al", "Al", "Ti", "Ti", "Ti", "Ti", "Ti", "Al", "Al", "Al", "Al", "Al", "Al", "Al", "Al", "Al", "Al", "Ti", "Ti", "Ti", "Ti", "Ti", "Al", "Al", "Al", "Al", "Al"], "cartesian_positions_angstrom": [[-6.405, 1.314, -14.324], [-9.122, -1.258, -14.324], [-11.938, 1.364, -14.267], [-3.602, 4.09, -14.269], [-0.772, 1.384, -14.206], [-9.158, 1.461, -14.177], [-6.384, 3.978, -14.168], [-3.631, 1.409, -14.073], [-11.879, -1.33, -14.07], [-0.787, 4.074, -14.026], [-7.761, 2.678, -12.224], [-4.848, 2.732, -12.17], [-10.692, 2.704, -12.173], [-1.873, 2.718, -12.125], [-13.651, -2.651, -12.12], [-2.655, 0.028, -12.142], [-12.882, 0.042, -12.138], [-9.796, 0.039, -12.16], [-5.732, 0.028, -12.151], [-7.761, 2.685, -10.299], [-9.364, -0.03, -10.291], [-6.16, 0.034, -10.278], [-10.863, 2.666, -10.253], [-4.672, 2.712, -10.247], [-3.05, -0.021, -10.244], [-1.588, 2.669, -10.216], [-12.487, 0.02, -10.236], [-13.936, -2.67, -10.208], [-7.756, -0.885, -9.744], [-9.309, 1.777, -9.693], [-6.213, 1.813, -9.662], [-10.92, -0.915, -9.676], [-3.132, 1.777, -9.657], [-1.511, 4.466, -9.646], [-4.622, 4.489, -9.647], [-12.41, 1.791, -9.627], [-0.033, 1.792, -9.617], [-7.761, -0.89, -7.82], [-9.311, 1.789, -7.788], [-6.217, 1.799, -7.77], [-10.882, -0.901, -7.775], [-3.119, 1.788, -7.756], [-4.652, -0.893, -7.758], [-1.542, 4.479, -7.748], [-12.414, 1.79, -7.739], [-0.009, 1.792, -7.731], [-9.316, -0.004, -7.196], [-6.216, 0.002, -7.185], [-7.768, 2.7, -7.19], [-10.86, 2.687, -7.171], [-4.664, 2.69, -7.166], [-3.099, -0.001, -7.161], [-12.425, -0.004, -7.156], [-1.564, 2.687, -7.157], [-13.971, 2.686, -7.152], [-12.421, -0.003, -5.264], [-9.315, -0.001, -5.29], [-10.865, 2.69, -5.274], [-6.216, 0.0, -5.283], [-7.766, 2.695, -5.286], [-3.106, -0.001, -5.267], [-4.662, 2.691, -5.271], [0.002, -0.002, -5.26], [-1.558, 2.688, -5.263], [-0.001, 1.793, -4.675], [-10.866, -0.897, -4.679], [-12.419, 1.792, -4.676], [-7.766, -0.896, -4.682], [-9.314, 1.792, -4.683], [-4.662, 4.484, -4.679], [-6.216, 1.794, -4.683], [-1.553, 4.482, -4.674], [-3.11, 1.792, -4.675], [0.0, 1.793, -2.781], [-10.871, -0.897, -2.781], [-12.424, 1.793, -2.781], [-7.765, -0.897, -2.781], [-9.318, 1.793, -2.781], [-4.659, 4.483, -2.781], [-6.212, 1.793, -2.781], [-1.553, 4.483, -2.781], [-3.106, 1.793, -2.781], [-12.424, 0.0, -2.193], [-9.318, 0.0, -2.193], [-10.871, 2.69, -2.193], [-6.212, 0.0, -2.193], [-7.765, 2.69, -2.193], [-3.106, 0.0, -2.193], [-4.659, 2.69, -2.193], [0.0, 0.0, -2.193], [-1.553, 2.69, -2.193], [-12.424, 0.0, -0.294], [-9.318, 0.0, -0.294], [-10.871, 2.69, -0.294], [-6.212, 0.0, -0.294], [-7.765, 2.69, -0.294], [-3.106, 0.0, -0.294], [-4.659, 2.69, -0.294], [0.0, 0.0, -0.294], [-1.553, 2.69, -0.294], [0.0, 1.793, 0.294], [-10.871, -0.897, 0.294], [-12.424, 1.793, 0.294], [-7.765, -0.897, 0.294], [-9.318, 1.793, 0.294], [-4.659, 4.483, 0.294], [-6.212, 1.793, 0.294], [-1.553, 4.483, 0.294], [-3.106, 1.793, 0.294], [0.0, 1.793, 2.193], [-10.871, -0.897, 2.193], [-12.424, 1.793, 2.193], [-7.765, -0.897, 2.193], [-9.318, 1.793, 2.193], [-4.659, 4.483, 2.193], [-6.212, 1.793, 2.193], [-1.553, 4.483, 2.193], [-3.106, 1.793, 2.193], [-12.424, 0.0, 2.781], [-9.318, 0.0, 2.781], [-10.871, 2.69, 2.781], [-6.212, 0.0, 2.781], [-7.765, 2.69, 2.781], [-3.106, 0.0, 2.781], [-4.659, 2.69, 2.781], [0.0, 0.0, 2.781], [-1.553, 2.69, 2.781], [-12.424, -0.001, 4.675], [-9.319, 0.002, 4.668], [-10.869, 2.692, 4.678], [-6.214, -0.0, 4.675], [-7.768, 2.692, 4.678], [-3.106, 0.004, 4.68], [-4.652, 2.691, 4.681], [-0.009, 0.001, 4.681], [-1.556, 2.694, 4.678], [-0.004, 1.798, 5.269], [-10.866, -0.891, 5.269], [-12.427, 1.796, 5.26], [-7.772, -0.891, 5.269], [-9.319, 1.786, 5.272], [-4.658, 4.488, 5.27], [-6.21, 1.796, 5.261], [-1.562, 4.481, 5.284], [-3.099, 1.792, 5.284], [-12.43, 1.8, 7.146], [-6.208, 1.8, 7.147], [-4.661, -0.888, 7.164], [-0.003, 1.803, 7.164], [-10.861, -0.887, 7.165], [-7.78, -0.886, 7.166], [-3.09, 1.79, 7.195], [-1.572, 4.478, 7.194], [-9.319, 1.777, 7.172], [-0.005, 0.006, 7.741], [-4.657, 2.695, 7.746], [-6.22, 0.009, 7.746], [-12.42, 0.009, 7.746], [-10.875, 2.694, 7.734], [-7.763, 2.695, 7.734], [-3.125, -0.001, 7.798], [-1.538, 2.689, 7.802], [-9.321, -0.006, 7.807], [-4.647, 2.688, 9.623], [-0.016, 0.001, 9.615], [-6.229, 0.012, 9.625], [-12.412, 0.012, 9.624], [-10.866, 2.69, 9.609], [-7.77, 2.693, 9.609], [-3.144, -0.005, 9.74], [-1.518, 2.685, 9.755], [-9.323, -0.014, 9.788], [-12.429, 1.812, 10.266], [-6.212, 1.81, 10.27], [-9.316, 1.829, 10.236], [-1.55, 4.509, 10.29], [-4.742, 4.446, 10.313], [-3.111, 1.812, 10.299], [-13.893, -0.938, 10.317], [-7.725, -0.934, 10.326], [-10.922, -0.94, 10.329], [-12.204, 0.325, 12.622], [-6.518, 0.312, 12.632], [-3.83, 2.92, 12.723], [-0.929, 0.217, 12.727], [-9.357, 0.204, 12.721], [-9.363, 2.895, 12.74], [-1.08, 2.898, 12.785], [-3.682, 0.219, 12.814], [-6.586, 2.988, 12.892], [-12.137, -2.375, 12.884], [-13.563, 1.603, 14.723], [-5.167, 1.603, 14.735], [-7.97, 1.589, 14.727], [-5.176, 4.314, 14.742], [-10.759, 1.59, 14.721], [-2.371, 1.583, 14.749], [-2.382, 4.269, 14.748], [-10.755, -1.07, 14.737], [-13.556, -1.063, 14.739], [-7.972, -1.07, 14.745], [-9.366, 0.264, 16.646], [-6.569, 2.95, 16.646], [-0.978, 2.951, 16.648], [-12.156, 2.949, 16.638], [-3.782, 0.261, 16.65], [-9.362, 2.95, 16.835], [-6.572, 0.263, 16.854], [-0.981, 0.26, 16.842], [-12.157, 0.261, 16.842], [-3.779, 2.951, 16.848], [-7.967, -1.084, 18.746], [-5.176, 1.611, 18.748], [-13.557, -1.084, 18.73], [-10.754, 1.601, 18.733], [-2.386, 4.3, 18.737], [-10.76, -1.088, 18.936], [-7.959, 1.606, 18.948], [-2.382, 1.609, 18.94], [-13.558, 1.607, 18.926], [-5.182, 4.303, 18.951], [-9.358, 2.946, 20.848], [-6.571, 0.265, 20.872], [-0.987, 0.267, 20.827], [-12.153, 0.254, 20.825], [-3.783, 2.96, 20.849], [-12.159, 2.943, 20.825], [-9.355, 0.256, 20.85], [-3.785, 0.269, 20.852], [-0.98, 2.959, 20.825], [-6.572, 2.957, 20.866], [-10.769, -1.111, 22.74], [-7.964, 1.621, 22.784], [-2.375, 1.632, 22.742], [-13.555, 1.604, 22.725], [-5.176, 4.289, 22.783], [-10.749, 1.578, 22.933], [-7.97, -1.068, 22.988], [-2.389, 4.323, 22.93], [-13.558, -1.086, 22.9], [-5.171, 1.6, 22.991]]}}, {"contact_face": "(001)", "contact_strains_percent": [-0.8, -5.0], "area_angstrom2": 66.8, "formula": "Al116N72Ti18", "electron_barrier_eV": 2.88, "hole_barrier_eV": 2.73, "interface_energy_J_per_m2": 1.76, "rough_electron_barrier_at_the_opposite_face_eV": 1.72, "k_mesh": [4, 4, 1], "largest_force_eV_per_angstrom": 0.092, "relaxation_settled": true, "thickest_mixed_layer_angstrom": 0.0, "contact_atoms": 62, "contact_atoms_over_3.6_angstrom_from_the_semiconductors": 45, "structure_from_the_learned_potential": {"lattice_angstrom": [[-6.212, 0.0, 0.0], [3.106, -10.759, 0.0], [-1.309, -4.86, 37.319]], "species": ["Ti", "Ti", "Al", "Al", "Ti", "Al", "Ti", "Ti", "Ti", "Al", "Al", "Al", "Al", "Al", "Al", "Al", "Al", "N", "N", "N", "N", "N", "N", "N", "N", "Al", "Al", "Al", "Al", "Al", "Al", "Al", "Al", "N", "N", "N", "N", "N", "N", "N", "N", "Al", "Al", "Al", "Al", "Al", "Al", "Al", "Al", "N", "N", "N", "N", "N", "N", "N", "N", "Al", "Al", "Al", "Al", "Al", "Al", "Al", "Al", "N", "N", "N", "N", "N", "N", "N", "N", "Al", "Al", "Al", "Al", "Al", "Al", "Al", "Al", "N", "N", "N", "N", "N", "N", "N", "N", "Al", "Al", "Al", "Al", "Al", "Al", "Al", "Al", "N", "N", "N", "N", "N", "N", "N", "N", "Al", "Al", "Al", "Al", "Al", "Al", "Al", "Al", "N", "N", "N", "N", "N", "N", "N", "N", "Al", "Al", "Al", "Al", "Al", "Al", "Al", "Al", "N", "N", "N", "N", "N", "N", "N", "N", "Al", "Al", "Al", "Al", "Al", "Al", "Al", "Al", "N", "N", "N", "N", "N", "N", "N", "N", "Al", "Al", "Al", "Al", "Al", "Al", "Al", "Al", "Al", "Al", "Al", "Al", "Al", "Al", "Al", "Al", "Al", "Al", "Al", "Al", "Ti", "Ti", "Ti", "Ti", "Ti", "Ti", "Al", "Al", "Al", "Al", "Al", "Al", "Al", "Al", "Al", "Ti", "Ti", "Ti", "Ti", "Ti", "Ti", "Al", "Al", "Al", "Al", "Al", "Al", "Al", "Al", "Al", "Al", "Al", "Al"], "cartesian_positions_angstrom": [[-0.437, -8.893, -14.322], [2.047, -9.964, -14.324], [-4.902, -0.404, -14.206], [-2.804, -7.692, -14.199], [1.086, -6.449, -14.21], [-3.853, -4.048, -14.149], [-2.578, -1.646, -14.204], [-1.524, -5.315, -14.165], [0.031, -2.78, -14.162], [1.539, -8.234, -12.264], [0.048, -10.62, -12.245], [-1.157, -7.595, -12.192], [-0.324, -0.503, -12.197], [-3.23, -5.662, -12.152], [0.218, -5.033, -12.161], [-1.703, -3.07, -12.156], [-4.474, -2.45, -12.148], [1.572, -8.092, -10.333], [-1.51, -8.005, -10.331], [-0.036, -0.067, -10.332], [-0.021, -10.74, -10.308], [0.028, -5.338, -10.253], [-3.127, -5.406, -10.248], [-1.578, -2.74, -10.248], [-4.635, -2.672, -10.243], [-3.076, -8.983, -9.757], [0.01, -8.957, -9.681], [-1.599, -0.925, -9.654], [-4.671, -0.882, -9.658], [1.544, -6.302, -9.652], [-1.54, -6.238, -9.643], [0.01, -3.559, -9.624], [-3.127, -3.615, -9.62], [-3.091, -8.973, -7.852], [0.005, -8.965, -7.806], [-1.566, -0.901, -7.786], [-4.662, -0.888, -7.786], [1.551, -6.291, -7.779], [-1.548, -6.27, -7.775], [0.003, -3.579, -7.757], [-3.113, -3.595, -7.754], [-1.551, -8.072, -7.183], [3.1, -10.754, -7.181], [1.566, -8.084, -7.182], [-0.005, -10.753, -7.164], [0.006, -5.38, -7.154], [-1.558, -2.692, -7.15], [-3.109, -5.389, -7.152], [-4.659, -2.681, -7.149], [-1.554, -8.074, -5.294], [-3.107, -5.384, -5.272], [-4.659, -2.686, -5.27], [1.559, -8.077, -5.294], [0.002, -5.382, -5.274], [-1.554, -2.689, -5.272], [-3.108, 0.002, -5.282], [-0.004, 0.003, -5.293], [-3.104, -8.968, -4.672], [1.554, -6.282, -4.67], [-0.0, -3.587, -4.668], [0.001, -8.965, -4.675], [-1.552, -6.28, -4.672], [-3.107, -3.588, -4.667], [-4.662, -0.893, -4.671], [-1.554, -0.895, -4.671], [-3.106, -8.966, -2.781], [1.553, -6.276, -2.781], [0.0, -3.586, -2.781], [0.0, -8.966, -2.781], [-1.553, -6.276, -2.781], [-3.106, -3.586, -2.781], [-4.659, -0.897, -2.781], [-1.553, -0.897, -2.781], [-1.553, -8.069, -2.193], [-3.106, -5.38, -2.193], [-4.659, -2.69, -2.193], [1.553, -8.069, -2.193], [0.0, -5.38, -2.193], [-1.553, -2.69, -2.193], [-3.106, 0.0, -2.193], [0.0, 0.0, -2.193], [-1.553, -8.069, -0.294], [-3.106, -5.38, -0.294], [-4.659, -2.69, -0.294], [1.553, -8.069, -0.294], [0.0, -5.38, -0.294], [-1.553, -2.69, -0.294], [-3.106, 0.0, -0.294], [0.0, 0.0, -0.294], [-3.106, -8.966, 0.294], [1.553, -6.276, 0.294], [0.0, -3.586, 0.294], [0.0, -8.966, 0.294], [-1.553, -6.276, 0.294], [-3.106, -3.586, 0.294], [-4.659, -0.897, 0.294], [-1.553, -0.897, 0.294], [-3.106, -8.966, 2.193], [1.553, -6.276, 2.193], [0.0, -3.586, 2.193], [0.0, -8.966, 2.193], [-1.553, -6.276, 2.193], [-3.106, -3.586, 2.193], [-4.659, -0.897, 2.193], [-1.553, -0.897, 2.193], [-1.553, -8.069, 2.781], [-3.106, -5.38, 2.781], [-4.659, -2.69, 2.781], [1.553, -8.069, 2.781], [0.0, -5.38, 2.781], [-1.553, -2.69, 2.781], [-3.106, 0.0, 2.781], [0.0, 0.0, 2.781], [-1.552, -8.07, 4.688], [-3.107, -5.379, 4.686], [-4.66, -2.689, 4.687], [1.554, -8.07, 4.688], [-0.001, -5.38, 4.688], [-1.556, -2.688, 4.687], [-3.106, 0.0, 4.688], [-0.001, 0.001, 4.688], [-3.105, -8.966, 5.267], [1.554, -6.277, 5.264], [-0.003, -3.584, 5.262], [0.001, -8.966, 5.267], [-1.556, -6.277, 5.263], [-3.108, -3.586, 5.264], [-4.66, -0.895, 5.265], [-1.553, -0.895, 5.268], [-0.006, -3.582, 7.171], [-1.557, -6.277, 7.174], [-3.111, -3.587, 7.174], [-4.659, -0.893, 7.176], [1.554, -6.276, 7.175], [0.003, -8.965, 7.179], [-3.102, -8.964, 7.18], [-1.553, -0.893, 7.181], [-0.003, -5.378, 7.73], [-4.664, -2.686, 7.739], [-1.561, -2.687, 7.745], [-1.549, -8.068, 7.749], [1.556, -8.069, 7.749], [-3.108, 0.001, 7.752], [-3.108, -5.378, 7.748], [-3.104, -10.755, 7.754], [-0.007, -5.374, 9.628], [-4.679, -2.686, 9.643], [-1.574, -2.688, 9.657], [1.558, -8.068, 9.66], [-1.541, -8.062, 9.663], [-3.112, -0.002, 9.668], [-3.105, -10.75, 9.669], [-3.112, -5.379, 9.666], [-0.01, -3.589, 10.233], [1.532, -6.266, 10.258], [-1.543, -6.27, 10.26], [-1.557, -0.902, 10.269], [0.009, -8.964, 10.272], [-4.661, -0.9, 10.276], [-3.097, -8.956, 10.278], [-3.136, -3.579, 10.277], [0.493, -7.154, 12.828], [1.576, -10.699, 12.869], [-4.276, -4.668, 12.878], [-2.962, -2.313, 12.9], [-0.502, -3.528, 12.916], [-0.886, -9.544, 12.952], [-3.219, -8.304, 12.988], [-5.305, -1.13, 12.993], [-1.904, -5.942, 12.994], [0.014, -5.327, 14.913], [1.046, -8.909, 14.929], [-1.028, -1.734, 14.933], [-3.869, -6.552, 15.001], [-2.32, -4.09, 15.004], [-4.899, -2.966, 15.033], [-2.834, -10.144, 15.037], [-3.348, -0.499, 15.038], [-1.28, -7.685, 15.038], [-3.225, -8.294, 17.049], [-5.295, -1.118, 17.049], [-4.255, -4.718, 17.038], [-1.929, -5.937, 17.04], [-0.895, -9.517, 17.057], [-2.964, -2.347, 17.042], [0.534, -7.119, 17.021], [1.564, -10.694, 17.031], [-0.507, -3.534, 17.013], [-1.266, -7.68, 19.074], [-3.334, -0.488, 19.066], [-2.296, -4.093, 19.047], [-3.884, -6.569, 19.065], [-2.847, -10.134, 19.077], [-4.921, -2.97, 19.046], [1.048, -8.906, 19.084], [-1.022, -1.728, 19.051], [0.014, -5.332, 19.049], [-3.221, -8.291, 21.13], [-5.284, -1.118, 21.074], [-4.259, -4.722, 21.035], [-1.935, -5.942, 21.075], [-0.893, -9.523, 21.129], [-2.961, -2.338, 21.035], [0.518, -7.116, 21.122], [1.582, -10.701, 21.122], [-0.503, -3.529, 21.064]]}, "structure_relaxed_in_r2scan": {"lattice_angstrom": [[-6.212, 0.0, 0.0], [3.106, -10.759, 0.0], [-1.239, -4.884, 37.351]], "species": ["Ti", "Ti", "Al", "Al", "Ti", "Al", "Ti", "Ti", "Ti", "Al", "Al", "Al", "Al", "Al", "Al", "Al", "Al", "N", "N", "N", "N", "N", "N", "N", "N", "Al", "Al", "Al", "Al", "Al", "Al", "Al", "Al", "N", "N", "N", "N", "N", "N", "N", "N", "Al", "Al", "Al", "Al", "Al", "Al", "Al", "Al", "N", "N", "N", "N", "N", "N", "N", "N", "Al", "Al", "Al", "Al", "Al", "Al", "Al", "Al", "N", "N", "N", "N", "N", "N", "N", "N", "Al", "Al", "Al", "Al", "Al", "Al", "Al", "Al", "N", "N", "N", "N", "N", "N", "N", "N", "Al", "Al", "Al", "Al", "Al", "Al", "Al", "Al", "N", "N", "N", "N", "N", "N", "N", "N", "Al", "Al", "Al", "Al", "Al", "Al", "Al", "Al", "N", "N", "N", "N", "N", "N", "N", "N", "Al", "Al", "Al", "Al", "Al", "Al", "Al", "Al", "N", "N", "N", "N", "N", "N", "N", "N", "Al", "Al", "Al", "Al", "Al", "Al", "Al", "Al", "N", "N", "N", "N", "N", "N", "N", "N", "Al", "Al", "Al", "Al", "Al", "Al", "Al", "Al", "Al", "Al", "Al", "Al", "Al", "Al", "Al", "Al", "Al", "Al", "Al", "Al", "Ti", "Ti", "Ti", "Ti", "Ti", "Ti", "Al", "Al", "Al", "Al", "Al", "Al", "Al", "Al", "Al", "Ti", "Ti", "Ti", "Ti", "Ti", "Ti", "Al", "Al", "Al", "Al", "Al", "Al", "Al", "Al", "Al", "Al", "Al", "Al"], "cartesian_positions_angstrom": [[-0.434, -8.884, -14.281], [2.043, -9.977, -14.289], [-4.906, -0.406, -14.189], [-2.807, -7.702, -14.19], [1.092, -6.443, -14.176], [-3.853, -4.046, -14.164], [-2.587, -1.646, -14.174], [-1.532, -5.325, -14.126], [0.026, -2.794, -14.12], [1.51, -8.243, -12.237], [0.066, -10.611, -12.218], [-1.197, -7.677, -12.164], [-0.289, -0.395, -12.162], [-3.226, -5.625, -12.123], [0.163, -5.085, -12.127], [-1.67, -2.994, -12.117], [-4.493, -2.471, -12.118], [1.565, -8.09, -10.303], [-1.528, -8.007, -10.298], [-0.021, -0.061, -10.29], [-0.014, -10.741, -10.282], [0.024, -5.334, -10.225], [-3.133, -5.396, -10.227], [-1.573, -2.733, -10.217], [-4.628, -2.668, -10.22], [-3.084, -8.979, -9.748], [0.005, -8.956, -9.686], [-1.592, -0.921, -9.656], [-4.657, -0.882, -9.653], [1.54, -6.3, -9.661], [-1.546, -6.233, -9.652], [0.017, -3.556, -9.63], [-3.12, -3.61, -9.62], [-3.094, -8.972, -7.824], [0.002, -8.964, -7.788], [-1.563, -0.9, -7.768], [-4.658, -0.889, -7.763], [1.55, -6.29, -7.765], [-1.549, -6.268, -7.763], [0.006, -3.576, -7.743], [-3.111, -3.596, -7.737], [-1.552, -8.069, -7.188], [3.102, -10.754, -7.182], [1.563, -8.081, -7.186], [-0.002, -10.751, -7.168], [0.005, -5.378, -7.163], [-1.555, -2.692, -7.156], [-3.11, -5.389, -7.159], [-4.656, -2.682, -7.152], [-1.553, -8.071, -5.287], [-3.107, -5.383, -5.268], [-4.658, -2.684, -5.264], [1.557, -8.075, -5.287], [0.002, -5.38, -5.27], [-1.553, -2.687, -5.266], [-3.106, 0.004, -5.276], [-0.002, 0.004, -5.284], [-3.104, -8.966, -4.677], [1.553, -6.281, -4.676], [0.001, -3.586, -4.673], [0.001, -8.964, -4.679], [-1.552, -6.278, -4.677], [-3.106, -3.587, -4.673], [-4.66, -0.892, -4.675], [-1.553, -0.894, -4.676], [-3.106, -8.966, -2.781], [1.553, -6.276, -2.781], [0.0, -3.586, -2.781], [0.0, -8.966, -2.781], [-1.553, -6.276, -2.781], [-3.106, -3.586, -2.781], [-4.659, -0.897, -2.781], [-1.553, -0.897, -2.781], [-1.553, -8.069, -2.193], [-3.106, -5.38, -2.193], [-4.659, -2.69, -2.193], [1.553, -8.069, -2.193], [0.0, -5.38, -2.193], [-1.553, -2.69, -2.193], [-3.106, 0.0, -2.193], [0.0, 0.0, -2.193], [-1.553, -8.069, -0.294], [-3.106, -5.38, -0.294], [-4.659, -2.69, -0.294], [1.553, -8.069, -0.294], [0.0, -5.38, -0.294], [-1.553, -2.69, -0.294], [-3.106, 0.0, -0.294], [0.0, 0.0, -0.294], [-3.106, -8.966, 0.294], [1.553, -6.276, 0.294], [0.0, -3.586, 0.294], [0.0, -8.966, 0.294], [-1.553, -6.276, 0.294], [-3.106, -3.586, 0.294], [-4.659, -0.897, 0.294], [-1.553, -0.897, 0.294], [-3.106, -8.966, 2.193], [1.553, -6.276, 2.193], [0.0, -3.586, 2.193], [0.0, -8.966, 2.193], [-1.553, -6.276, 2.193], [-3.106, -3.586, 2.193], [-4.659, -0.897, 2.193], [-1.553, -0.897, 2.193], [-1.553, -8.069, 2.781], [-3.106, -5.38, 2.781], [-4.659, -2.69, 2.781], [1.553, -8.069, 2.781], [0.0, -5.38, 2.781], [-1.553, -2.69, 2.781], [-3.106, 0.0, 2.781], [0.0, 0.0, 2.781], [-1.561, -8.066, 4.678], [-3.117, -5.375, 4.676], [-4.669, -2.685, 4.678], [1.545, -8.066, 4.679], [-0.01, -5.376, 4.678], [-1.565, -2.683, 4.678], [-3.114, 0.004, 4.679], [-0.009, 0.005, 4.679], [-3.114, -8.962, 5.275], [1.543, -6.273, 5.272], [-0.013, -3.58, 5.268], [-0.009, -8.963, 5.274], [-1.566, -6.272, 5.27], [-3.117, -3.583, 5.272], [-4.669, -0.891, 5.273], [-1.562, -0.891, 5.277], [-0.026, -3.576, 7.163], [-1.578, -6.269, 7.165], [-3.128, -3.581, 7.171], [-4.678, -0.888, 7.17], [1.533, -6.271, 7.171], [-0.016, -8.961, 7.173], [-3.118, -8.958, 7.175], [-1.569, -0.886, 7.178], [-0.026, -5.37, 7.748], [-4.686, -2.681, 7.756], [-1.579, -2.681, 7.766], [-1.566, -8.057, 7.767], [1.537, -8.065, 7.764], [-3.127, 0.006, 7.77], [-3.129, -5.372, 7.768], [-3.12, -10.747, 7.775], [-0.043, -5.362, 9.634], [-4.707, -2.677, 9.646], [-1.598, -2.674, 9.671], [1.531, -8.066, 9.667], [-1.562, -8.046, 9.666], [-3.141, 0.005, 9.673], [-3.125, -10.735, 9.681], [-3.148, -5.37, 9.68], [-0.037, -3.582, 10.259], [1.486, -6.26, 10.264], [-1.575, -6.257, 10.29], [-1.582, -0.879, 10.284], [-0.025, -8.96, 10.292], [-4.69, -0.897, 10.296], [-3.116, -8.936, 10.295], [-3.172, -3.562, 10.29], [0.6, -7.134, 12.8], [1.625, -10.759, 12.864], [-4.205, -4.69, 12.882], [-2.891, -2.373, 12.913], [-0.41, -3.544, 12.889], [-0.786, -9.54, 12.952], [-3.154, -8.362, 12.964], [-5.219, -1.134, 12.976], [-1.827, -5.99, 12.981], [0.099, -5.356, 14.902], [1.131, -8.931, 14.911], [-0.952, -1.769, 14.928], [-3.767, -6.572, 15.017], [-2.246, -4.139, 15.03], [-4.812, -2.972, 15.057], [-2.752, -10.17, 15.054], [-3.282, -0.528, 15.052], [-1.208, -7.734, 15.05], [-3.142, -8.326, 17.055], [-5.213, -1.147, 17.059], [-4.171, -4.745, 17.042], [-1.862, -5.967, 17.044], [-0.828, -9.544, 17.063], [-2.895, -2.375, 17.048], [0.611, -7.147, 17.014], [1.636, -10.722, 17.03], [-0.43, -3.562, 17.016], [-1.19, -7.71, 19.073], [-3.26, -0.51, 19.072], [-2.215, -4.123, 19.051], [-3.821, -6.601, 19.066], [-2.784, -10.157, 19.079], [-4.86, -2.997, 19.048], [1.118, -8.934, 19.091], [-0.952, -1.756, 19.068], [0.086, -5.358, 19.062], [-3.154, -8.32, 21.164], [-5.211, -1.142, 21.101], [-4.182, -4.744, 21.063], [-1.872, -5.974, 21.104], [-0.826, -9.548, 21.16], [-2.898, -2.367, 21.063], [0.586, -7.138, 21.135], [1.649, -10.732, 21.135], [-0.434, -3.556, 21.094]]}}], "notes_on_the_results": {"notes": ["the search could add or remove atoms at the chemical potentials given, as if from a reservoir, and the interface energy includes what that gained; had the two crystals been their only source, with pure elements left over, the same cells would give 2.02 J/m², or less if those elements reacted in turn"]}, "run_times": ["structure search with the learned potential PET-MAD, 3 runs (204 to 241 atoms): 1,029 to 1,497 s each on 16 vCPUs (AMD EPYC).", "r²SCAN relaxation in our DFT code, 2 runs (206 to 241 atoms): 318 to 403 s each on 16 vCPUs (AMD EPYC, Intel Xeon).", "r²SCAN single point in our DFT code (241 atoms): 1,440 s on 16 vCPUs (AMD EPYC).", "r²SCAN single point in our DFT code (206 atoms): 244 s on 16 vCPUs (Intel Xeon)."]}